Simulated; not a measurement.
{"formula": "CsLiHgS2", "space_group": "Cmme", "property": "point defect", "of": {"defect": "Li on Hg's site"}, "method": {"name": "HSE06 supercell at one k-point, with the atoms held where r²SCAN+rVV10 left them after a search in PBEsol, and corrected for its size", "program": "VASP 6.6.1, with our DFT code for the band gap and the permittivities, and pydefect 0.10.1 for the correction", "known_error": "This sort of defect wasn't checked systematically, but donors' levels deeper than 0.1 eV were 0.3 eV from measured ones on average, and anion vacancies' 0.5 eV; it binds localised holes less deeply than our study in r²SCAN, by up to 2 eV in the widest gaps."}, "notes": ["Charges from +3 to −1 were calculated, in a supercell of 50 atoms whose images lie 9.9 Å apart. There, at one mean-value k-point, away from Γ, VASP relaxed 20 defect structures with PBEsol, and then, with r²SCAN+rVV10, the best at each charge that the defect held. A relaxation stops, often at its first step in the second functional, once it is predicted to gain under 4 meV more in the first or 8 meV in the second, and that gain is counted. One that runs out of steps may have up to 50 meV left. The size correction (after Kumagai and Oba) uses a static permittivity of 7.2 to 9.1 by axis.", "This Li has no valence electron left to give once the defect's charge is −1, so at +1 the further holes are on the host's atoms. Only the nearest neighbours are listed, so longer bonds may be left out.", "The remaining notes are on the crystal's structure and ground state.", "The gap in r²SCAN+rVV10 is typically 20 to 30% too narrow, by our tests.", "With spin–orbit coupling a gap in r²SCAN+rVV10 is usually too narrow, so it needn't be nearer the real one than the gap without."], "caution": "Some of these results are doubtful; see the notes after them.", "structure": {"cell": {"a": 6.146, "b": 14.265, "c": 6.137}, "sites": [["Cs", "4g", 0, 0.25, 0.26], ["Li", "4a", 0.25, 0, 0], ["Hg", "4d", 0, 0, 0.5], ["S", "8m", 0, 0.1057, 0.7886]], "relaxed_in": "r²SCAN+rVV10", "starting_structure": "a guess, made by putting other elements into another crystal's structure, and relaxing or resizing it with learned potentials"}, "values": {"host_band_gap_eV": 3.49, "stable_charges": [1, -1], "transition_levels": [{"charges": "+1/-1", "above_valence_band_eV": 1.23, "below_conduction_band_eV": 2.26}]}, "ground_state": {"method": "r²SCAN+rVV10", "program": "our DFT code", "energy_above_hull_meV_per_atom": 0, "magnetic_order": "none"}, "notes_on_the_results": {"notes": ["VASP then ran HSE06 on four of the defect's structures and on the perfect cell, with the atoms held. Those are the states that were stable in r²SCAN or might become so, and the hybrid hasn't tested any other charge. The valence-band top is the perfect cell's highest level, moved by r²SCAN's step from its k-point to the true top, and the gap of 3.5 eV is HSE06's by our DFT code. These values leave out spin–orbit coupling, which narrows the ground state's gap by 0.20 eV.", "As the Fermi level rises through the gap, the defect's charge goes from +1 to −1. (+1/−1) lies 1.23 eV above the valence-band top and 2.26 eV below the conduction-band bottom. It takes more than one electron at once (negative U), and there the charge 0 lies 0.39 eV higher.", "Counting from the valence-band top, the study from r²SCAN+rVV10's energies, in the same gap, has (+1/0) at 0.98 eV; (0/−1) at 1.12 eV. That study's energy at a charge of 0 isn't plain r²SCAN's, whose self-interaction tends to spread a carrier. The trapped hole's energy is taken from its orbital, as calculated in the same structure without that carrier.", "At a charge of −1, it has 3 S at 2.28 to 2.77 Å and 1 Hg at 2.70 Å, where Hg had 2 S at 2.33 Å, and lies 0.8 Å off the site, and one Hg atom has moved 0.7 Å towards the defect's site. At a charge of +1, it has 4 S at 2.38 to 2.55 Å, 1 Hg at 2.80 Å and 1 Li at 2.87 Å, where Hg had 2 S at 2.33 Å, and lies 1.2 Å off the site, and one Hg atom has moved 1.7 Å off its site, and two S have formed a bond of 2.14 Å.", "With self-interaction taken out, the study in r²SCAN traps a hole 1.12 eV from the valence-band top, at a charge of 0. Methods can differ by half an eV or more on such a carrier, even on one structure.", "HSE06 often makes so wide a gap too narrow, by a few tenths of an eV or, in the widest, by over 2 eV, so levels may lie further from one edge or both than is given, and one just inside the true gap may be missed.", "The remaining notes are on the crystal's structure and ground state.", "Learned potentials relaxed some other structures of this formula and put them higher, and DFT didn't calculate them, so one may still be lower."]}, "run_times": {"this_property": ["Our DFT code, r²SCAN single point, 2 runs (10 atoms): 8 s (36 k-points) and 15 s (144 k-points) on 4 vCPUs (Intel Xeon).", "Our DFT code, r²SCAN single point with band energies, 4 runs (10 atoms): from 5 s (90 k-points, bands at 4 k-points) to 22 s (36 k-points, bands at 64 k-points) on 4 vCPUs, summing to 54 s.", "Our DFT code, HSE06 single point with band energies (10 atoms, 36 k-points, bands at 4 k-points): 46 s on 16 vCPUs (AMD EPYC).", "Our DFT code, r²SCAN DFPT Γ-point phonons, permittivity and Born charges with their ground state (10 atoms, 36 k-points, further k-points of its own for the field's response): 15 s on 16 vCPUs (AMD EPYC).", "pydefect, finite-size charge corrections, 30 runs: 1 to 5 s each on 4 vCPUs, summing to 71 s.", "Its runs, timed or not, include those on the perfect crystal, and the semilocal search for the defect's structures."]}}